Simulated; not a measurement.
{"material": "Two layers of α-In₂Se₃ (fourfold side down), parallel", "series": ["One layer on α-In₂Se₃ (fourfold side down), parallel, on a common lattice: the upper layer changes", "α-In₂Se₃ (fourfold side down) on one layer, parallel, on a common lattice: the lower layer changes"], "method": "Plane-wave PAW DFT in VASP, with static nuclei and a dipole correction, for a free-standing stack. It's relaxed in r²SCAN+rVV10 at 380 eV and 9×9 k-points, and again in each of rev-vdW-DF2, optB86b-vdW and LDA, on that method's own lattice. The lattice is the lone layer's. HSE06-D3(BJ) gives single points on the r²SCAN+rVV10 structures, at 350 eV and 6×6 k-points. Levels are generalised Kohn–Sham ones, on the mesh and the lines of symmetry, or for HSE06 on its mesh and at the main method's edges and valleys. Spin–orbit coupling is left out unless it's named, and starts with spin were tried in r²SCAN+rVV10. Each layer's type of structure is assumed, and it may never have been made in that form. The whole upper layer is shifted along the cell's long diagonal, and at each shift only its mean place in the plane is held. Each stacking keeps its symmetry, which in the hollows is threefold. Barriers and stresses are read from a Fourier series through those energies and slopes. Real bilayers switch by moving their walls, so the barrier gives no coercive field. Where a gap is closed, or so small that the smearing lets charge cross it, those k-points are too few. So unless a doubt says otherwise, the levels there, and any step and moved electrons, are from single points with 30×30 k-points and a smearing of 0.01 eV. Two hollows whose steps are subtracted share those settings. A stacking's energy is also from those points if both it and the first hollow have one. The structures, modes, binding energies, sliding curves and barriers keep the usual settings. The FFT grids are set by hand, so that compared runs share them, and VASP warns wherever one is under its accurate size.", "definitions": "In the eclipsed stacking the facing anions lie over each other, and the hollow ones are a third and two thirds of the cell's long diagonal from it. A stacking's letters are its planes' sites from the bottom, with capitals for the anions and a space between layers. Two layers are parallel if the sites run the same way from the first plane of each to its second. The binding energy is against the layers alone on the same lattice, per area of one interface, and a spacing is between the facing planes of atoms. The potential's step is the electrostatic potential in the vacuum above less that below, and so is positive where the dipole points up. An electron's vacuum level is that much higher below than above. The polarisation is the dipole per area, which is ε₀ times the step. The moved electrons are those that cross the middle of a gap as the layers are put together.", "known_errors": ["Against measurements, r²SCAN+rVV10's mean absolute error, as a share of their mean, is 16% for the steps of BN's and four dichalcogenides' parallel stacks of 2 to 6 layers (chiefly Wang et al., arXiv:2108.07659, and Cao et al., arXiv:2407.20303; 14 values, mostly too low; 18% in changes between like cases, with 13 of 16 the right way; mark met); 2.8% for a BN bilayer's steps up to 1.7 GPa (arXiv:2609.30491; 5 values, mostly too high; 13% in changes between like cases, with 10 of 10 the right way; mark met); 6% for the splittings at K between the layers of WSe₂ (2 values; 36% in changes between like cases, with 1 of 1 the right way; mark met); 7% for bilayers' shear modes (10 values, mostly too low; 29% in changes between like cases, with 4 of 4 the right way; mark met); 6% for their breathing modes (7 values, mostly too low; 48% in changes between like cases, with 5 of 5 the right way; mark met); 51% for a shear wall's width in WS₂ (Weston et al., arXiv:1911.12664, who don't define it; 1 value, too high; mark missed); 0.3% for hexagonal layers' lattice constants, against their bulk crystals' (11 values, mostly too high; 2.2% in changes between like cases, with 53 of 53 the right way; mark met); 1.6% for the distances between layers' middles, against their bulk crystals' (13 values, mostly too high; 3.4% in changes between like cases, with 67 of 67 the right way; mark met). The marks are our own, and were set beforehand.", "Barriers and binding energies weren't checked against measurements. In an early sample of these bilayers, the bridge's energy differs from the RPA's by 6% (40 cases, and 30% at worst) in r²SCAN+rVV10, and by 77% (40 cases, mostly above, and 124% at worst) in HSE06-D3(BJ). Neither the RPA nor HSE06-D3(BJ) has its own spacings, on which that energy depends steeply.", "The LDA has no long-range dispersion. Its binding energies in an early sample of bilayers differ from r²SCAN+rVV10's by 34% (144 cases, mostly below, and 50% at worst).", "In an early sample, Quantum ESPRESSO differs from VASP by 7% (47 cases, mostly below, and at worst −9.9 against +1.9 mV) in the step, and 11% (56 cases, mostly below, and 18% at worst) in the bridge's energy. Each such percentage is the sum of the differences' sizes over the sum of the values'. A later case can differ by more than the sample's worst.", "A Janus layer's own step differs between the codes through Quantum ESPRESSO's potentials, which were made for PBE. In one MoSSe layer its step is 11% under VASP's with PseudoDojo's and 5% over with SG15's, while harder potentials move VASP's by under 2%.", "Band edges and gaps weren't checked against measurements. These methods' gaps, HSE06's included, are usually under a free layer's quasiparticle gap.", "Sliding needn't be the easiest way out of a hollow, since a layer of this type can also change into its β form. "], "doubts": ["Some of these results are doubtful; see the notes after them."], "layers_from_the_bottom": [{"layer": "α-In₂Se₃ (fourfold side down)", "structure": "of α-In₂Se₃'s type", "r²SCAN+rVV10": {"own_lattice_constant_A": 4.028, "strain_percent": 0.0, "size_of_its_own_step_V": 1.364}}], "symmetry": "The two hollow stackings aren't related by symmetry, so they can differ in energy, and their dipoles needn't be opposite.", "lattice_constant_A": {"r²SCAN+rVV10": 4.028, "rev-vdW-DF2": 4.057, "optB86b-vdW": 4.047, "LDA": 3.982}, "binding_energy_in_the_lower_hollow_meV_per_A2": {"r²SCAN+rVV10": 15.8, "LDA": 11.9}, "stackings": {"first hollow": {"sites": "AbBcA BcCaB", "spacing_A": {"r²SCAN+rVV10": 3.07, "optB86b-vdW": 2.918, "LDA": 2.758}, "potential's_step_mV": {"r²SCAN+rVV10": -2614.9, "optB86b-vdW": -2037.4, "LDA": -2193.0, "HSE06-D3(BJ)": -2768.2}, "upward_force_left_on_the_upper_layer_eV_per_A_per_cell": {"HSE06-D3(BJ)": -0.106}, "electrons_moved_up_1e12_per_cm2": {"r²SCAN+rVV10": [-2.9]}, "shear_mode_of_rigid_layers_per_cm": {"r²SCAN+rVV10": 12.5, "optB86b-vdW": 13.9, "LDA": 15.4}, "breathing_mode_of_rigid_layers_per_cm": {"r²SCAN+rVV10": 20.3, "optB86b-vdW": 20.7, "LDA": 22.0}, "note_on_the_edges": "In rev-vdW-DF2, rev-vdW-DF2 with spin–orbit coupling, optB86b-vdW and LDA the filled and empty bands cross or nearly touch, so there is little or no gap.", "gap_eV": {"r²SCAN+rVV10": -0.031, "HSE06": 0.21}, "valence_and_conduction_edges_against_the_vacuum_above_eV": {"r²SCAN+rVV10": [-6.705, -6.736], "HSE06": [-6.958, -6.749]}, "their_places": {"r²SCAN+rVV10": ["0.30 of the way from Γ to M, with 0% and 100% on the layers from the bottom", "Γ, with 92% and 8% on the layers from the bottom"], "HSE06": ["0.30 of the way from Γ to M, with 0% and 100% on the layers from the bottom", "Γ, with 94% and 6% on the layers from the bottom"]}}, "second hollow": {"sites": "AbBcA CaAbC", "energy_over_the_first_hollow_meV_per_cell": {"r²SCAN+rVV10": 2.47, "LDA": 13.87, "HSE06-D3(BJ)": 12.75}, "spacing_A": {"r²SCAN+rVV10": 3.138, "optB86b-vdW": 3.047, "LDA": 2.919}, "potential's_step_mV": {"r²SCAN+rVV10": -2624.3, "optB86b-vdW": -2032.3, "LDA": -2196.2, "HSE06-D3(BJ)": -2778.9}, "upward_force_left_on_the_upper_layer_eV_per_A_per_cell": {"HSE06-D3(BJ)": -0.096}, "electrons_moved_up_1e12_per_cm2": {"r²SCAN+rVV10": [-2.91]}, "shear_mode_of_rigid_layers_per_cm": {"r²SCAN+rVV10": 11.5, "optB86b-vdW": 11.3, "LDA": 11.9}, "breathing_mode_of_rigid_layers_per_cm": {"r²SCAN+rVV10": 21.9, "optB86b-vdW": 22.0, "LDA": 23.6}, "note_on_the_edges": "In rev-vdW-DF2, rev-vdW-DF2 with spin–orbit coupling, optB86b-vdW and LDA the filled and empty bands cross or nearly touch, so there is little or no gap.", "gap_eV": {"r²SCAN+rVV10": -0.043, "HSE06": 0.195}, "valence_and_conduction_edges_against_the_vacuum_above_eV": {"r²SCAN+rVV10": [-6.707, -6.75], "HSE06": [-6.957, -6.762]}, "their_places": {"r²SCAN+rVV10": ["0.30 of the way from Γ to M, with 0% and 100% on the layers from the bottom", "Γ, with 92% and 8% on the layers from the bottom"], "HSE06": ["0.30 of the way from Γ to M, with 0% and 100% on the layers from the bottom", "Γ, with 94% and 6% on the layers from the bottom"]}}, "bridge": {"sites": "midway between the hollows", "energy_over_the_first_hollow_meV_per_cell": {"r²SCAN+rVV10": 21.97, "LDA": 30.77, "HSE06-D3(BJ)": 38.0}, "spacing_A": {"r²SCAN+rVV10": 3.244, "LDA": 2.994}, "potential's_step_mV": {"r²SCAN+rVV10": -2619.1, "LDA": -2179.2, "HSE06-D3(BJ)": -2771.4}, "upward_force_left_on_the_upper_layer_eV_per_A_per_cell": {"HSE06-D3(BJ)": -0.099}}, "eclipsed": {"sites": "AbBcA AbBcA", "energy_over_the_first_hollow_meV_per_cell": {"r²SCAN+rVV10": 95.97, "LDA": 100.49, "HSE06-D3(BJ)": 157.18}, "spacing_A": {"r²SCAN+rVV10": 3.893, "optB86b-vdW": 3.778, "LDA": 3.729}, "potential's_step_mV": {"r²SCAN+rVV10": -2613.1, "optB86b-vdW": -1997.3, "LDA": -2095.5, "HSE06-D3(BJ)": -2785.1}, "upward_force_left_on_the_upper_layer_eV_per_A_per_cell": {"HSE06-D3(BJ)": -0.083}}}, "sliding_between_the_hollows": {"change_in_the_step_from_the_first_to_the_second_mV": {"HSE06-D3(BJ)": -10.8}, "half_the_change_in_polarisation_pC_per_m": {"HSE06-D3(BJ)": 0.048}, "methods_agree_on_that_change's_sign": "too small to tell in some", "methods_agree_on_the_lower_hollow": "yes", "barrier_from_the_lower_hollow_meV_per_cell": {"r²SCAN+rVV10": 21.91, "LDA": 30.96}, "barrier_from_the_lower_hollow_meV_per_A2": {"r²SCAN+rVV10": 1.56, "LDA": 2.255}, "barrier_from_the_higher_hollow_meV_per_cell": {"r²SCAN+rVV10": 19.58, "LDA": 17.38}, "largest_shear_stress_out_of_the_lower_hollow_MPa": {"r²SCAN+rVV10": 338.0, "LDA": 477.0}}, "r²SCAN+rVV10_along_the_long_diagonal": {"shift_from_the_eclipsed_stacking_A": [0.0, 1.163, 2.325, 2.907, 3.488, 4.069, 4.651, 5.813], "energy_meV_per_cell": [95.92, 56.22, 0.0, 11.25, 21.91, 12.32, 2.34, 53.0], "spacing_A": [3.893, 3.424, 3.07, 3.135, 3.244, 3.188, 3.138, 3.35], "potential's_step_mV": [-2613.1, -2576.5, -2614.9, -2605.2, -2619.1, -2618.3, -2624.3, -2556.6]}, "second_code": {"method": "rev-vdW-DF2 in Quantum ESPRESSO, with PseudoDojo's norm-conserving potentials at 90 Ry, on VASP's structures. ", "bridge's_energy_over_the_first_hollow_meV_per_cell": {"Quantum ESPRESSO": 25.61}}, "r²SCAN+rVV10_structure_in_the_first_hollow": {"cell_A": [[3.4881, -2.0138, 0.0], [3.4881, 2.0138, 0.0], [0.0, 0.0, 31.0]], "fractional_positions": {"Se": "0.0000 0.0000 0.2327; 0.3333 0.3333 0.3538; 0.0000 0.0000 0.4505; 0.3333 0.3333 0.5496; 0.6667 0.6667 0.6706; 0.3333 0.3333 0.7674", "In": "0.3333 0.3333 0.2727; 0.6667 0.6667 0.4080; 0.6667 0.6667 0.5896; 0.0000 0.0000 0.7249"}}, "notes_on_the_results": {"doubts": ["In r²SCAN+rVV10, rev-vdW-DF2, rev-vdW-DF2 with spin–orbit coupling, optB86b-vdW and LDA the gap in the first hollow is under 0.15 eV, or closed (bands that overlap can show as a negative gap, or as a small positive one). So small a gap is rough, since the k-mesh and the smearing can move it by a few hundredths of an eV or more.", "In r²SCAN+rVV10, rev-vdW-DF2, rev-vdW-DF2 with spin–orbit coupling, optB86b-vdW and LDA the gap in the second hollow is under 0.15 eV, or closed (bands that overlap can show as a negative gap, or as a small positive one). So small a gap is rough, since the k-mesh and the smearing can move it by a few hundredths of an eV or more.", "A layer's own planes slip into another stacking at these shifts from the eclipsed one, with these energies a cell over the first hollow: in optB86b-vdW at 5.8 Å (−7 meV). Holding its mean place shears it, which can set that off. Those points are left out below, and where one lies between the hollows no barrier, stress or wall is given. In the hollows the layers may keep their form only by symmetry."]}, "run_times": ["rev-vdW-DF2 single point in Quantum ESPRESSO, 3 runs (10 atoms): 766 to 981 s each on 16 vCPUs (AMD EPYC, Intel Xeon)."]}